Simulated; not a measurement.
{"formula": "NiB4O7", "space_group": "Cmcm", "property": "orbital make-up of the electronic states", "method": {"name": "r²SCAN+U (U = 2.4 eV on Ni), with Löwdin's projections of the states", "program": "our DFT code", "known_error": "In our tests on eleven compounds of Cr to Ni, VASP's U, which acts on other orbitals than our DFT code's, gave the d states 1 to 9 points more of the valence edge, in one made the lowest empty state another band's, and moved the d states' centre up by up to 0.4 eV and the anion's p down by up to 0.6 in the five where those were compared, while another choice of orbitals often changes a share by 10 to 60% of itself."}, "notes": ["Our DFT code projects the states on free atoms' orbitals, made orthogonal by Löwdin's method, and our own script averages over energy, so counts and shares are approximate.", "A shell's centre is the mean energy of the middle 80% of its filled states, over all its element's atoms, and its marks are the means around their 10% and 90% points. Its count includes its share of the bonds, so a formally empty shell has one too.", "What a shell has below the lowest energy that is counted, as in the 2s bands of N, O and F, is left out, so its count can be short.", "Energies are from the valence-band top, and states are counted down to −12 eV. A shell may have gaps between its marks, so its centre is a mean and needn't be a level. Weight in a distant band can pull a mark far out, and the centre too.", "The U lowers the filled states of the shell that it acts on and raises the empty ones, so these figures depend on its size.", "The shares of the highest filled and the lowest empty state are means over any states that are degenerate with them. Those within 0.3 eV can differ, since a flatter band nearby can outweigh that state.", "The rest of the states lies in shells that aren't named, such as most elements' outer s, or in no orbital, as between the atoms. Most metals' empty p shells aren't projected on, so their neighbours' counts and shares take in part of that weight.", "The remaining notes are on the crystal's structure and ground state.", "In our tests on oxides of divalent Mn or Ni, the gap in r²SCAN with a U was mostly too narrow, by up to 1.8 eV.", "r²SCAN+U can choose the wrong magnetic order, or give one to a crystal that really has none."], "caution": "The crystal's structure or ground state is in some doubt; see the notes after the results.", "structure": {"cell": {"a": 10.855, "b": 6.361, "c": 5.181}, "sites": [["Ni", "4c", 0, 0.243, 0.25], ["B", "8e", 0.2017, 0, 0], ["B", "8g", 0.1159, 0.6846, 0.25], ["O", "4c", 0, 0.5675, 0.25], ["O", "8g", 0.2221, 0.5227, 0.25], ["O", "16h", 0.1266, 0.1859, 0.5229]], "relaxed_in": "r²SCAN+U (U = 2.4 eV on Ni)", "starting_structure": "a calculated one from the Materials Project"}, "values": {"filled_shells": {"Ni 3d": {"electrons_per_atom": 8.2, "centre_eV": -2.58, "lower_mark_eV": -5.2, "upper_mark_eV": -0.7}, "B 2p": {"electrons_per_atom": 1.1, "centre_eV": -6.39, "lower_mark_eV": -8.7, "upper_mark_eV": -3.2}, "O 2p": {"electrons_per_atom": 4.9, "centre_eV": -4.12, "lower_mark_eV": -8.5, "upper_mark_eV": -0.8}}, "shares_within_0.3_eV_of_the_valence_band_top_percent": {"O 2p": 81, "Ni 3d": 16, "B 2p": 1, "the rest": 2}, "shares_within_0.3_eV_of_the_conduction_band_bottom_percent": {"Ni 3d": 87, "O 2p": 6, "B 2p": 1, "the rest": 6}, "shares_of_the_highest_filled_state_percent": {"O 2p": 86, "Ni 3d": 11, "the rest": 2}, "shares_of_the_lowest_empty_state_percent": {"Ni 3d": 87, "O 2p": 5, "B 2p": 2, "the rest": 6}}, "ground_state": {"method": "r²SCAN+U", "program": "our DFT code", "energy_above_hull_meV_per_atom": 5, "magnetic_order": "antiferromagnetic"}, "notes_on_the_results": {"notes": ["The remaining notes are on the crystal's structure and ground state.", "The crystal lies 5 meV per atom above another structure of this formula, one from OQMD in space group P6_522."]}, "run_times": {"this_property": ["Our DFT code, r²SCAN+U single point with density of states (48 atoms, 80 k-points, 640-point k-mesh for the density of states, spin-polarised): 6.1 min on 16 vCPUs (AMD EPYC)."]}}